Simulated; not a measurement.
{"formula": "CrPaCl6", "space_group": "C2/m", "property": "effective masses", "method": {"name": "r²SCAN+U+rVV10 without spin–orbit coupling or phonons, as the bare bands' conductivity masses, averaged over each edge's carriers at 300 K", "program": "The DFT code and BoltzTraP2 26.3.1"}, "notes": ["A carrier's mass is the harmonic mean over directions.", "The distance to the next band is the least at one k-point, among the states within 0.1 eV of the edge.", "A density-of-states mass is that of one band with both spins which would hold as many carriers.", "The moments are held in their order, which a real crystal may have lost at 300 K. Another order, even of nearly the same energy, can halve or double a heavy mass.", "Values are capped at 50 mₑ. A heavier mass is only rough, and the interpolation's noise can make it far too light.", "These masses can depend strongly on the U, and with the same U two codes differed by a quarter in one of our tests. Real carriers in such a crystal may hop as small polarons, which are left out.", "In reality an actinide's 5f bands are much changed by spin–orbit coupling and by correlation, which are left out, so the figures for any edge that is made of them are only a rough guide.", "Coordinates of k are in the reciprocal axes of the conventional cell.", "The remaining notes are on the crystal's structure and ground state.", "Few compounds of Pa have been made, so a missing competing phase is likelier than usual.", "A partly filled 5f shell has several states in r²SCAN, and a calculation can end in one that is up to 0.1 eV per atom above the lowest, with another gap and another ranking of the magnetic orders.", "r²SCAN puts the filled 5f levels of protactinium too high and the empty ones too low, so the real gap may be much wider than r²SCAN's, as it was by 1.5 to 2 eV in our tests of three dioxides.", "With spin–orbit coupling a gap in r²SCAN+U+rVV10 is usually too narrow, so it needn't be nearer the real one than the gap without.", "r²SCAN+U+rVV10 can choose the wrong magnetic order, or give one to a crystal that really has none."], "caution": "Some of these results are doubtful; see the notes after them.", "structure": {"cell": {"a": 6.523, "b": 10.756, "c": 6.513, "beta": 109.45}, "sites": [["Cr", "2a", 0, 0, 0], ["Pa", "2d", 0, 0.5, 0.5], ["Cl", "4i", 0.2608, 0, 0.7481], ["Cl", "8j", 0.221, 0.16, 0.2295]], "relaxed_in": "r²SCAN+U+rVV10 (U = 1 eV on Cr)", "starting_structure": "a calculated one from the Alexandria database"}, "values": {"electron_mass_mₑ": 3.0, "electron_masses_by_direction_mₑ": {"at 2° from [101]": 1.1, "along b": 22, "at 2° from [10−1]": "over 50"}, "electron_mass_within_layers_mₑ": 2.1, "electron_density_of_states_mass_mₑ": 5.9, "effective_density_of_conduction_states_at_300_K_per_cm3": 3.6e+20, "conduction_bottom_at": "zone-boundary point k = (0, 1, 0.5)", "distance_to_the_next_conduction_band_of_its_spin_eV": 0.47, "distance_to_the_conduction_bottom_of_the_other_spin_eV": 0.85, "hole_mass_mₑ": "over 50", "hole_masses_by_direction_mₑ": {"along b": "over 50", "at 4° from the normal to the bc plane": "over 50", "at 4° from c": "over 50"}, "hole_mass_within_layers_mₑ": "over 50", "hole_density_of_states_mass_mₑ": 21, "effective_density_of_valence_states_at_300_K_per_cm3": 2.5e+21, "valence_top_at": "zone-boundary point k = (0, 0, 0.5)", "distance_to_the_next_valence_band_of_its_spin_eV": 0.76, "distance_to_the_valence_top_of_the_other_spin_eV": 2.92}, "ground_state": {"method": "r²SCAN+U+rVV10", "program": "dft", "energy_above_hull_meV_per_atom": 41, "magnetic_order": "ferromagnetic", "kind_of_order_is_decided_in_this_method": false}, "notes_on_the_results": {"notes": ["Electrons, whose edge lies at the zone-boundary point k = (0, 1, 0.5): 1.05 mₑ at 2° from [101], 21.7 along b and 83 at 2° from [10−1], with a harmonic mean of 2.98. Within the layers the mass runs from 1.05 mₑ at 2° from [101] to 83 at 2° from [10−1], with a harmonic mean of 2.08, or 2.06 with the heavier counted as 50. Their density-of-states mass, that of one band with both spins which would hold as many carriers as all their valleys do, is 5.92 mₑ. At the edge's own wavevector, the next band of its spin lies 0.57 eV higher. Among the states within 0.1 eV of the edge, that vertical distance falls to about 0.47 eV. The other spin's edge lies about 0.85 eV higher.", "Holes, whose edge lies at the zone-boundary point k = (0, 0, 0.5): 150 mₑ along b, 180 at 4° from the normal to the bc plane and 440 at 4° from c, with a harmonic mean of 200. Within the layers the mass runs from 180 mₑ at 4° from the normal to the bc plane to 440 at 4° from c, with a harmonic mean of 260. Their density-of-states mass, that of one band with both spins which would hold as many carriers as all their valleys do, is 21.4 mₑ. At the edge's own wavevector, the next band of its spin lies 0.78 eV lower. Among the states within 0.1 eV of the edge, that vertical distance falls to about 0.76 eV. The other spin's edge lies about 2.92 eV lower.", "The gap of these bands, 0.67 eV, is well under HSE06's, 2.78, so their edges may be other states than the real ones, or have other shapes.", "The remaining notes are on the crystal's structure and ground state.", "The ground state's moments on protactinium are the spins alone, without the orbital moments that spin–orbit coupling brings. The real moments on protactinium, and their order, may be quite different, or they may vanish.", "The magnetic order is undecided, since the lowest states are too close to rank with confidence."], "on_the_method": {"known_error": "We have no test on magnets or on bands as narrow as its holes', whose masses depend strongly on the functional and the U, and whose real carriers often hop as small polarons."}}, "run_times": {"this_property": ["r²SCAN+U+rVV10 single point with band energies, 5 runs (8 atoms, 192 k-points, spin-polarised): from 31 s to 62 s (both of those: bands at 320 k-points) on 16 vCPUs (Intel Xeon), summing to 3.7 min.", "BoltzTraP2, band interpolation and Boltzmann transport (8 atoms, 2 bands, 601 irreducible k-points): 7 s on 4 vCPUs (AMD EPYC).", "Together these used 60 vCPU-minutes."]}}